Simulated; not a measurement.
{"material": "monolayer WSSe (S side down) on Ir(100)", "family": "contacts to monolayer semiconductors", "design": {"channel": "S-down-WSSe", "contact": "Ir", "face": "(100)"}, "system": "monolayer WSSe (S side down) on Ir(100)", "channel": "WSSe (S side down)", "contact": "Ir", "contact_structure": "fcc", "contact_face": "(100)", "method": "One unstrained sheet on a slab of the contact, relaxed in r²SCAN+rVV10 by our DFT code, with 0.1 eV of Gaussian smearing, from a structure that the learned potential PET-MAD had chosen and relaxed. The free sheet's HSE06 band edges, with spin–orbit shifts from r²SCAN in VASP, are placed by the electrostatic potential at the sheet's innermost atoms. The values are the cells' weighted mean.", "check_against_measurements": {"summary": "Against published spectra of 18 monolayers on clean conductors (such as those of Bruix et al.), hole barriers were 0.20 eV off (root mean square, and 0.64 at worst), and the change from one channel to another 0.13 eV off, while three monolayer transistors' electron barriers (Xing et al. and Liu et al.) were 0.16 to 0.63 eV under the calculated ones. The change from one contact to another is much less sure: in those spectra it was 0.23 eV off, no better than predicting no change (0.20), and in devices, mostly of thicker flakes that were calculated as one sheet, it was 0.34 eV off against 0.42, a gain that rests on one laboratory's series, with only 5 of 14 large calculated changes measured at half their size or more. One more measured contact gave no result, as its relaxation didn't settle. A later comparison, with one spectrum each of MoSSe, WSSe, PtTe₂, phosphorene, arsenene and PbI₂ (such as that of Sakano et al.), was worse: their hole barriers were 0.38 eV off (0.73 for phosphorene), and a change of channel 0.41 eV, against 0.73 for predicting none. Beyond those, only the dichalcogenides of Mo and W, PtSe₂, InSe and GaSe were compared. The other properties, the metallic compounds and most of the other contacts weren't.", "properties": {"electron barrier": {"bar": "missed, with an error of 0.23 eV in a change of contact in spectra, against 0.20 for predicting no change, though it met the bar in devices and, over all the spectra, for a change of channel", "least_change_taken_as_resolved": "0.45 eV"}, "hole barrier": {"bar": "missed, with an error of 0.23 eV in a change of contact in spectra, against 0.20 for predicting no change, though it met the bar in devices and, over all the spectra, for a change of channel", "least_change_taken_as_resolved": "0.45 eV"}}, "failed": {"a barrier's change between two contacts, against spectra": "an error in a change of 0.23 eV, against a bar of 0.40 and 0.20 for predicting no change, though it beat that against devices"}}, "limits": "This is an ideal, clean and static contact to an undoped sheet, unlike a metal that is evaporated straight onto one. The free sheet's edges are moved rigidly, which leaves out the contact's screening of the gap and the mixing of their states. Barriers read from transistors can be far lower. Only pure Fe, Co and Ni have spin, and no charge density wave is looked for, though a contact's free top layer can relax into one. The sheet can shift one thin slab's work function by up to about 0.3 eV.", "notes": ["its edges are moved with the potential at its middle, so once carriers enter a band that lies on one side, the barriers can be off by about 0.3 eV"], "caution": "Some of these results are doubtful; see the notes after them.", "definitions": "The electron barrier is the sheet's conduction edge less the Fermi level, and the hole barrier the Fermi level less its valence edge. The spacing is between the two facing planes of atoms. The work of separation parts the two without letting either relax.", "free_sheet": {"structure": "Janus 2H", "lattice_A": [3.233, 3.233], "ionisation_energy_eV": 5.964, "electron_affinity_eV": 4.034}, "values": {"electron_barrier_eV": 0.803, "hole_barrier_eV": 1.127, "work_function_of_slab_underside_eV": 5.749, "vacuum_level_change_on_adding_sheet_eV": -1.663, "rigid_work_of_separation_J_per_m2": 1.699, "spacing_between_outer_planes_A": 2.24}, "cells": [{"contact_thickness": "5 planes", "contact_strains": [0.0329, -0.0061], "area_A2": 45.26, "weight": 0.5, "values": {"electron_barrier_eV": 0.814, "hole_barrier_eV": 1.116, "work_function_of_slab_underside_eV": 5.771, "vacuum_level_change_on_adding_sheet_eV": -1.675, "rigid_work_of_separation_J_per_m2": 1.704, "spacing_between_outer_planes_A": 2.239}, "largest_force_eV_per_A": 0.016, "structure_from_learned_potential": {"cell_A": [[0.0, 5.6, 0.0], [-8.082, -2.8, 0.0], [0.0, 0.0, 27.02]], "symbols": ["W", "S", "Se", "W", "S", "Se", "W", "S", "Se", "W", "S", "Se", "W", "S", "Se", "Ir", "Ir", "Ir", "Ir", "Ir", "Ir", "Ir", "Ir", "Ir", "Ir", "Ir", "Ir", "Ir", "Ir", "Ir", "Ir", "Ir", "Ir", "Ir", "Ir", "Ir", "Ir", "Ir", "Ir", "Ir", "Ir", "Ir", "Ir", "Ir", "Ir"], "positions_A": [[-8.657, 3.794, 18.314], [-8.609, 5.652, 16.79], [-8.643, 5.662, 20.02], [-5.415, 3.784, 18.292], [-5.414, 5.664, 16.793], [-5.414, 5.651, 20.006], [-7.029, 6.606, 18.315], [-7.08, 8.439, 16.752], [-7.027, 8.471, 20.012], [-2.174, 3.791, 18.312], [-2.218, 5.654, 16.792], [-2.187, 5.661, 20.018], [-3.802, 6.608, 18.314], [-3.756, 8.437, 16.747], [-3.801, 8.472, 20.012], [0.031, -0.004, 14.492], [-2.671, 0.0, 14.525], [-5.389, 0.005, 14.518], [-0.025, 2.8, 14.526], [-2.723, 2.795, 14.486], [-5.388, 2.794, 14.433], [-6.735, 1.4, 12.655], [-1.347, 4.2, 12.655], [-4.041, 4.2, 12.655], [-6.735, -1.4, 12.655], [-1.347, 1.4, 12.655], [-4.041, 1.4, 12.655], [-5.388, 0.0, 10.725], [0.0, 2.8, 10.725], [-2.694, 2.8, 10.725], [-5.388, 2.8, 10.725], [0.0, 0.0, 10.725], [-2.694, 0.0, 10.725], [-4.041, -1.4, 8.797], [-6.735, -1.4, 8.797], [-1.347, 1.4, 8.797], [-4.041, 1.4, 8.797], [-6.735, 1.4, 8.797], [-1.347, 4.2, 8.797], [-2.694, 2.8, 7.0], [-5.388, 2.8, 7.0], [0.0, 0.0, 7.0], [-2.694, 0.0, 7.0], [-5.388, 0.0, 7.0], [0.0, 2.8, 7.0]]}, "structure_after_dft": {"cell_A": [[0.0, 5.6, 0.0], [-8.082, -2.8, 0.0], [0.0, 0.0, 27.02]], "symbols": ["W", "S", "Se", "W", "S", "Se", "W", "S", "Se", "W", "S", "Se", "W", "S", "Se", "Ir", "Ir", "Ir", "Ir", "Ir", "Ir", "Ir", "Ir", "Ir", "Ir", "Ir", "Ir", "Ir", "Ir", "Ir", "Ir", "Ir", "Ir", "Ir", "Ir", "Ir", "Ir", "Ir", "Ir", "Ir", "Ir", "Ir", "Ir", "Ir", "Ir"], "positions_A": [[-8.653, 3.803, 18.288], [-8.598, 5.662, 16.751], [-8.636, 5.674, 19.989], [-5.411, 3.783, 18.26], [-5.408, 5.677, 16.768], [-5.41, 5.657, 19.968], [-7.028, 6.628, 18.295], [-7.08, 8.444, 16.695], [-7.026, 8.488, 19.985], [-2.169, 3.8, 18.285], [-2.219, 5.664, 16.754], [-2.186, 5.671, 19.988], [-3.792, 6.63, 18.294], [-3.746, 8.441, 16.688], [-3.795, 8.489, 19.983], [0.035, -0.014, 14.481], [-2.67, -0.014, 14.517], [-5.388, -0.009, 14.527], [-0.026, 2.788, 14.515], [-2.728, 2.786, 14.477], [-5.386, 2.784, 14.435], [-6.735, 1.4, 12.651], [-1.347, 4.2, 12.651], [-4.041, 4.2, 12.651], [-6.735, -1.4, 12.651], [-1.347, 1.4, 12.651], [-4.041, 1.4, 12.651], [-5.388, 0.0, 10.748], [0.0, 2.8, 10.748], [-2.694, 2.8, 10.748], [-5.388, 2.8, 10.748], [0.0, 0.0, 10.748], [-2.694, 0.0, 10.748], [-4.041, -1.4, 8.814], [-6.735, -1.4, 8.814], [-1.347, 1.4, 8.814], [-4.041, 1.4, 8.814], [-6.735, 1.4, 8.814], [-1.347, 4.2, 8.814], [-2.694, 2.8, 7.031], [-5.388, 2.8, 7.031], [0.0, 0.0, 7.031], [-2.694, 0.0, 7.031], [-5.388, 0.0, 7.031], [0.0, 2.8, 7.031]]}}, {"contact_thickness": "6 planes", "contact_strains": [0.0329, -0.0061], "area_A2": 45.26, "weight": 0.5, "values": {"electron_barrier_eV": 0.792, "hole_barrier_eV": 1.138, "work_function_of_slab_underside_eV": 5.726, "vacuum_level_change_on_adding_sheet_eV": -1.652, "rigid_work_of_separation_J_per_m2": 1.693, "spacing_between_outer_planes_A": 2.24}, "largest_force_eV_per_A": 0.016, "structure_from_learned_potential": {"cell_A": [[0.0, 5.6, 0.0], [-8.082, -2.8, 0.0], [0.0, 0.0, 28.932]], "symbols": ["W", "S", "Se", "W", "S", "Se", "W", "S", "Se", "W", "S", "Se", "W", "S", "Se", "Ir", "Ir", "Ir", "Ir", "Ir", "Ir", "Ir", "Ir", "Ir", "Ir", "Ir", "Ir", "Ir", "Ir", "Ir", "Ir", "Ir", "Ir", "Ir", "Ir", "Ir", "Ir", "Ir", "Ir", "Ir", "Ir", "Ir", "Ir", "Ir", "Ir", "Ir", "Ir", "Ir", "Ir", "Ir", "Ir"], "positions_A": [[-6.497, 3.808, 20.226], [-6.451, 5.637, 18.659], [-6.496, 5.671, 21.924], [-3.27, 3.793, 20.226], [-3.221, 5.652, 18.702], [-3.255, 5.662, 21.932], [-4.868, 6.59, 20.224], [-4.912, 8.453, 18.704], [-4.882, 8.46, 21.93], [-0.028, 3.783, 20.204], [-0.026, 5.663, 18.705], [-0.026, 5.65, 21.918], [-1.642, 6.606, 20.227], [-1.692, 8.438, 18.664], [-1.639, 8.47, 21.924], [-0.002, 0.004, 16.428], [-2.72, 0.0, 16.436], [-5.419, -0.005, 16.398], [0.0, 2.794, 16.346], [-2.663, 2.796, 16.404], [-5.366, 2.8, 16.436], [-6.735, 1.4, 14.564], [-1.347, 4.2, 14.564], [-4.041, 4.2, 14.564], [-6.735, -1.4, 14.564], [-1.347, 1.4, 14.564], [-4.041, 1.4, 14.564], [-5.388, 0.0, 12.649], [0.0, 2.8, 12.649], [-2.694, 2.8, 12.649], [-5.388, 2.8, 12.649], [0.0, 0.0, 12.649], [-2.694, 0.0, 12.649], [-4.041, -1.4, 10.717], [-6.735, -1.4, 10.717], [-1.347, 1.4, 10.717], [-4.041, 1.4, 10.717], [-6.735, 1.4, 10.717], [-1.347, 4.2, 10.717], [-2.694, 2.8, 8.799], [-5.388, 2.8, 8.799], [0.0, 0.0, 8.799], [-2.694, 0.0, 8.799], [-5.388, 0.0, 8.799], [0.0, 2.8, 8.799], [-1.347, 1.4, 7.0], [-4.041, 1.4, 7.0], [-6.735, 1.4, 7.0], [-1.347, 4.2, 7.0], [-4.041, -1.4, 7.0], [-6.735, -1.4, 7.0]]}, "structure_after_dft": {"cell_A": [[0.0, 5.6, 0.0], [-8.082, -2.8, 0.0], [0.0, 0.0, 28.932]], "symbols": ["W", "S", "Se", "W", "S", "Se", "W", "S", "Se", "W", "S", "Se", "W", "S", "Se", "Ir", "Ir", "Ir", "Ir", "Ir", "Ir", "Ir", "Ir", "Ir", "Ir", "Ir", "Ir", "Ir", "Ir", "Ir", "Ir", "Ir", "Ir", "Ir", "Ir", "Ir", "Ir", "Ir", "Ir", "Ir", "Ir", "Ir", "Ir", "Ir", "Ir", "Ir", "Ir", "Ir", "Ir", "Ir", "Ir"], "positions_A": [[-6.485, 3.828, 20.195], [-6.438, 5.638, 18.589], [-6.489, 5.69, 21.883], [-3.265, 3.804, 20.189], [-3.209, 5.662, 18.652], [-3.248, 5.674, 21.891], [-4.861, 6.602, 20.185], [-4.913, 8.463, 18.655], [-4.879, 8.471, 21.89], [-0.022, 3.784, 20.158], [-0.02, 5.675, 18.669], [-0.021, 5.656, 21.87], [-1.64, 6.627, 20.196], [-1.694, 8.44, 18.596], [-1.637, 8.489, 21.884], [-0.001, -0.006, 16.425], [-2.716, -0.014, 16.412], [-5.42, -0.014, 16.378], [0.002, 2.784, 16.34], [-2.661, 2.79, 16.38], [-5.368, 2.79, 16.414], [-6.735, 1.4, 14.553], [-1.347, 4.2, 14.553], [-4.041, 4.2, 14.553], [-6.735, -1.4, 14.553], [-1.347, 1.4, 14.553], [-4.041, 1.4, 14.553], [-5.388, 0.0, 12.657], [0.0, 2.8, 12.657], [-2.694, 2.8, 12.657], [-5.388, 2.8, 12.657], [0.0, 0.0, 12.657], [-2.694, 0.0, 12.657], [-4.041, -1.4, 10.746], [-6.735, -1.4, 10.746], [-1.347, 1.4, 10.746], [-4.041, 1.4, 10.746], [-6.735, 1.4, 10.746], [-1.347, 4.2, 10.746], [-2.694, 2.8, 8.829], [-5.388, 2.8, 8.829], [0.0, 0.0, 8.829], [-2.694, 0.0, 8.829], [-5.388, 0.0, 8.829], [0.0, 2.8, 8.829], [-1.347, 1.4, 7.045], [-4.041, 1.4, 7.045], [-6.735, 1.4, 7.045], [-1.347, 4.2, 7.045], [-4.041, -1.4, 7.045], [-6.735, -1.4, 7.045]]}}], "notes_on_the_results": {"notes": ["the sheet is polar, so its ionisation energy and affinity are those of the side that faces the contact; on the free sheet's far side the vacuum level differs from that side's by −0.71 eV, in r²SCAN", "the sheet is chemically bound, by over 1 J/m², so mixed states may lie in its gap, and the barriers only say where the free sheet's edges would lie"]}, "run_times": ["starting structure from the learned potential PET-MAD, 2 runs (45 to 51 atoms): 43 to 44 s each on 16 vCPUs (Intel Xeon).", "r²SCAN+rVV10 relaxation in our DFT code, 2 runs (45 to 51 atoms): 117 to 137 s each on 16 vCPUs (AMD EPYC).", "r²SCAN+rVV10 single point in our DFT code, 2 runs (45 to 51 atoms): 124 to 141 s each on 16 vCPUs (AMD EPYC).", "r²SCAN+rVV10 single points on the whole and its two parts in our DFT code, 2 runs (45 to 51 atoms): 321 to 382 s each on 16 vCPUs (Intel Xeon)."]}